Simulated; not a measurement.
{"property": "migration barrier, by several methods", "host": "GaN", "host_structure": "wurtzite", "defect": "interstitial Ar", "charge": 0, "unpaired_electrons": 0, "definition": "The highest point of the lowest path that was found on which the guest can travel without end in at least one direction, counted from the defect's lowest form (a form is a relaxed local minimum), at a fixed charge and spin. As for diffusion in equilibrium, the path needn't pass through that form, though a guest that starts there has to get out of it first. The guest may take a host atom's site while that atom stays beside it (within 3.3 Å for the lowest form, unless the path has a lower one, and about 4.7 Å on the way, or 0.3 Å more in the larger cell). It leaves out the energy to form the defect, and any trapping at others. That path is r²SCAN's, for travel within the (0 0 1) plane. Only this charge was tried. It needn't be the stable one at a given Fermi level.", "in_every_method": "The structures are r²SCAN's, in fixed supercells on the host's r²SCAN lattice, and the other methods' values are at those. A method shares the doubts of those that it builds on. There is no zero-point, thermal or spin–orbit term, and the two functionals have no added dispersion term. The values are for supercells with no spin polarisation, and a state with opposite moments on two parts of the defect can be lower.", "check_against_measurements": "Only the two functionals were set against measurements of anything like this defect. The search can miss a lower form or path, which no later method would mend, and a measured barrier can include trapping or be along a harder direction.", "methods": [{"method": "r²SCAN", "program": "dft", "how": "Plane-wave PAW DFT, on the host's r²SCAN lattice, with the supercell fixed and all atoms free. Forms were relaxed from many starts and joined by climbing-image elastic bands, in r²SCAN at 420 eV, in 96 sites with one mean-value k-point. The search then went on from its low forms and hops in 300 sites with one mean-value k-point. In all it took 56 relaxations and 54 bands in r²SCAN. r²SCAN's barrier is from single points on the deciding structures, at 520 eV with 2×2×2 k-points. Those runs were made earlier, and aren't among the times below.", "known_error": "It missed 10 loosely measured barriers of interstitials, most in nitrides, by 0.43 eV on average (at worst 1.15 too low).", "barrier_eV": 1.19}, {"method": "HSE06", "program": "dft", "how": "r²SCAN's value, plus the change from r²SCAN to HSE06 in self-consistent single points, in 96 sites at 520 eV with one mean-value k-point.", "known_error": "With its own structures it did about as well as r²SCAN on those.", "doubts": ["Some of these results are doubtful; see the notes after them."], "barrier_eV": 1.18, "notes_on_the_results": {"doubts": ["r²SCAN's value in the smaller cell, where this and the later corrections are taken, differs from the larger cell's by 0.24 eV."]}}, {"method": "RPA+ on r²SCAN's orbitals", "program": "dft", "how": "r²SCAN's value, plus the change from r²SCAN to exact exchange with random-phase correlation and a local short-range correction, evaluated once on r²SCAN's orbitals. That is for the whole cell of 96 sites at 500 eV, without the cores' correlation, at the one k-point (½, ½, 0).", "known_error": "It wasn't checked on this sort of defect, and was no nearer than r²SCAN to other guests' measured barriers. Another k-point moved its change by up to 0.24 eV in a test with a small gap, and by 0.03 or less in four others.", "barrier_eV": 1.15, "each_run_with_its_scf": ["29.2 minutes on 32 vCPUs, with 27 GiB", "28.9 minutes on 32 vCPUs, with 26 GiB"]}, {"method": "RPA+ on HSE06's orbitals", "program": "dft", "how": "HSE06's value, plus the change from HSE06 to exact exchange with random-phase correlation and a local short-range correction, evaluated once on HSE06's orbitals. That is for the whole cell of 96 sites at 500 eV, without the cores' correlation, at the one k-point (½, ½, 0).", "known_error": "It wasn't checked on this sort of defect, and was no nearer than r²SCAN to other guests' measured barriers. Other k-points moved its change by up to 0.05 eV in five hops in Si and Ge.", "barrier_eV": 1.16, "each_run_with_its_scf": ["34.8 minutes on 32 vCPUs, with 34 GiB", "34.6 minutes on 32 vCPUs, with 34 GiB"]}, {"method": "CCSD(T) embedded in RPA+", "program": "dft", "how": "The value in RPA+ on HSE06's orbitals, plus the change when coupled cluster with singles, doubles and perturbative triples replaces it for a region around the defect, in the same cell and at the same k-point. It keeps about 8 to 11 virtual natural orbitals for each occupied one, with an MP2 correction for more. The rest of the crystal stays in RPA+.", "known_error": "It wasn't checked on this sort of defect, and was no nearer than r²SCAN to other guests' measured barriers. A larger region or more virtual orbitals moved it by up to 0.03 eV in five simple closed-shell hops.", "why_null": "It wasn't run, since a region of whole shells, with all the nearest neighbours of the atoms that change, would have over about 48 occupied orbitals, the limit that was set for these machines' memory.", "barrier_eV": null}], "structures": {"about": "r²SCAN's places in the smaller cell, in Å, of the atoms near the change, at the minimum and then at the saddle, where like atoms are paired by nearness. The saddle needn't lie beside the minimum, so the arrows needn't show a single hop, and an atom's periodic image may be nearer to the guest than the place that is shown.", "unit_cell_ang": [[3.183, 0.0, 0.0], [-1.591, 2.757, 0.0], [0.0, 0.0, 5.183]], "supercell_ang": [[0.0, 0.0, -10.367], [9.549, -5.513, 0.0], [-9.549, -5.513, 0.0]], "atoms": ["Ar 0.00 0.00 0.00 → 0.00 1.68 -0.02", "N 0.00 0.00 2.23 → 0.00 -0.17 1.31", "Ga 0.00 0.00 -2.15 → 0.00 -0.12 -1.35", "Ga 0.00 -1.91 1.92 → 0.00 -1.95 1.74", "N 0.00 -1.94 -1.83 → 0.00 -1.95 -1.65", "Ga 0.00 0.00 4.15 → 0.00 -0.04 4.21", "Ga 1.65 0.95 1.92 → 1.63 0.86 1.75", "Ga -1.65 0.95 1.92 → -1.62 0.87 1.75", "N 1.68 0.97 -1.83 → 1.67 0.90 -1.72", "N -1.68 0.97 -1.83 → -1.67 0.90 -1.72", "N 0.00 0.00 -4.14 → 0.00 -0.02 -4.17", "Ga -1.59 2.71 -0.97 → -1.71 2.84 -1.02", "Ga 1.60 2.71 -0.97 → 1.72 2.84 -1.02", "N -1.59 2.70 1.02 → -1.72 2.83 1.09", "N 1.59 2.70 1.02 → 1.72 2.83 1.09", "N 1.75 1.00 3.87 → 1.62 0.92 3.68", "N 0.00 -2.02 3.87 → 0.00 -1.92 3.69", "N -1.74 1.00 3.87 → -1.61 0.92 3.68", "Ga 0.00 -2.02 -3.78 → 0.00 -1.90 -3.62", "Ga 1.75 1.01 -3.78 → 1.64 0.92 -3.64", "Ga -1.75 1.01 -3.78 → -1.63 0.92 -3.64", "N 0.00 3.66 -1.56 → 0.00 3.73 -1.63", "Ga 0.00 3.65 1.63 → 0.00 3.71 1.68", "N -1.54 -2.73 1.02 → -1.59 -2.80 1.01", "N 1.55 -2.73 1.02 → 1.60 -2.80 1.02", "Ga 1.55 -2.74 -0.97 → 1.60 -2.78 -0.93", "Ga -1.55 -2.74 -0.97 → -1.60 -2.78 -0.93", "N 3.14 0.02 1.02 → 3.19 -0.01 1.01", "N -3.13 0.02 1.02 → -3.18 -0.01 1.01", "Ga 3.15 0.02 -0.97 → 3.19 0.00 -0.95", "Ga -3.14 0.02 -0.97 → -3.18 0.00 -0.95"]}, "run_times": ["r²SCAN single point, in the DFT code, 2 runs (97 atoms): 11 s each on 16 vCPUs (AMD EPYC).", "HSE06 single point, in the DFT code, 2 runs (97 atoms): 55 to 66 s each on 16 vCPUs (AMD EPYC).", "RPA+ single point on r²SCAN's orbitals, in the DFT code, 2 runs (97 atoms): 1,733 to 1,756 s each on 32 vCPUs (AMD EPYC).", "RPA+ single point on HSE06's orbitals, in the DFT code, 2 runs (97 atoms): 2,077 to 2,089 s each on 32 vCPUs (AMD EPYC)."]}